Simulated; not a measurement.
{"formula": "RbSrSb", "space_group": "Pnma", "property": "electric field gradients and quadrupole couplings", "method": {"name": "r²SCAN+rVV10", "program": "dft", "known_error": "In our tests on 74 crystals, 83 quadrupole couplings of various elements lay typically 10% from the measured ones, and within 25% four times in five, though small ones can be far off."}, "notes": ["The gradients are for atoms at rest. Vzz is the tensor's principal value of largest size. A coupling is the size of eQVzz/h, for the isotope's tabulated quadrupole moment Q (Stone, IAEA, INDC(NDS)-0833, 2021).", "Spin–orbit coupling is left out, which can move the gradients at and beside Sb. In our tests it moved some heavy elements' by next to nothing, and Bi's in Bi₂Se₃ by over half.", "The remaining notes are on the crystal's structure and ground state.", "The gap in r²SCAN+rVV10 is typically 20 to 30% too narrow, by our tests."], "caution": "The crystal's structure or ground state is in some doubt; see the notes after the results.", "values": {"sites": {"Rb": {"Vzz_1e21_V_per_m2": 2.4, "asymmetry": 0.76, "isotope": "87Rb", "quadrupole_coupling_size_MHz": 7.74, "highest_NQR_line_MHz": 4.22}, "Sr": {"Vzz_1e21_V_per_m2": 2.32, "asymmetry": 0.38, "isotope": "87Sr", "quadrupole_coupling_size_MHz": 17.1, "highest_NQR_line_MHz": 2.81}, "Sb": {"Vzz_1e21_V_per_m2": 2.2, "asymmetry": 0.13, "Vzz_axis": "at 59° to its shortest bond (to Sr)", "isotope": "121Sb", "quadrupole_coupling_size_MHz": 28.9, "highest_NQR_line_MHz": 8.65}}}, "structure": {"cell": {"a": 9.311, "b": 5.525, "c": 9.633}, "sites": [["Rb", "4c", 0.0108, 0.25, 0.173], ["Sr", "4c", 0.1494, 0.25, 0.5815], ["Sb", "4c", 0.292, 0.25, 0.8975]], "relaxed_in": "r²SCAN+rVV10", "starting_structure": "a calculated one from the Open Quantum Materials Database"}, "ground_state": {"method": "r²SCAN+rVV10", "program": "dft", "energy_above_hull_meV_per_atom": 0, "magnetic_order": "none"}, "notes_on_the_results": {"notes": ["Among the atoms of Sb, Vzz lies along 2 different directions.", "By Löwdin's projections, Sb's p orbital along the axis of Vzz holds 1.45 electrons, and the two across it 1.44 each on average. These counts move charge from anions to cations, so they compare only between sites with like neighbours, and to about 0.03 electron. In our tests an imbalance of under 0.2 electron followed the gradient poorly.", "The remaining notes are on the crystal's structure and ground state.", "Learned potentials relaxed some other structures of this formula and put them higher, and DFT didn't calculate them, so one may still be lower."]}, "run_times": {"this_property": ["r²SCAN+rVV10 single point with electric field gradients (12 atoms, 90 k-points): 52 s on 4 vCPUs (Intel Xeon).", "r²SCAN+rVV10 single point (12 atoms, 90 k-points): 70 s on 4 vCPUs (Intel Xeon).", "Together these used 8.1 vCPU-minutes."]}}